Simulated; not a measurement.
{"formula": "CuPdTe2", "space_group": "C2/m", "property": "plasma frequency and Fermi velocity", "method": {"name": "r²SCAN", "program": "The DFT code and BoltzTraP2 26.3.1", "known_error": "In our tests on 28 metals, its plasma frequencies missed the measured ones by 13% in the median and were mostly too high, most of all in the magnets Fe and FeSn, at 1.7 and 2.6 times the measured."}, "notes": ["BoltzTraP2 interpolated the bands from 845 irreducible k-points. The sums over the Fermi surface are at 300 K, without spin–orbit coupling. The plasma frequency is Drude's, unscreened. All electrons are taken to have one mean free path λ, which isn't calculated. Correlations that make electrons heavier are left out."], "values": {"plasma_frequency_eV": 3.72, "rms_fermi_velocity_1e5_m_per_s": 5.18, "resistivity_times_mean_free_path_1e-16_ohm_m2": 19.8, "lowest_plasma_frequency_eV": 3.16, "highest_plasma_frequency_eV": 4.12, "resistivity_times_mean_free_path_along_best_axis_1e-16_ohm_m2": 17.2, "resistivity_times_mean_free_path_along_worst_axis_1e-16_ohm_m2": 25.1}, "structure": {"cell": {"a": 12.867, "b": 4.055, "c": 7.786, "beta": 116.75}, "sites": [["Cu", "4i", 0.1221, 0, 0.7784], ["Pd", "2a", 0, 0, 0], ["Pd", "2d", 0, 0.5, 0.5], ["Te", "4i", 0.1059, 0, 0.4152], ["Te", "4i", 0.348, 0, 0.9666]], "relaxed_in": "r²SCAN", "starting_structure": "a calculated one from the Alexandria database"}, "ground_state": {"method": "r²SCAN", "program": "dft", "energy_above_hull_meV_per_atom": 59, "magnetic_order": "none"}, "notes_on_the_results": {"notes": ["The plasma frequency is 4.12 eV along b, 3.80 along [10−1] and 3.16 at 23° from the normal to the ab plane, with a root mean square of 3.72. On their own k-mesh, these sums have 0.45 states per eV and atom at the Fermi level.", "The resistivity times λ is 17.2 × 10⁻¹⁶ Ω m² along b, 18.8 at 4° from [10−1] and 25.1 at 26° from [101], with a harmonic mean of 19.8."]}, "run_times": {"this_property": ["r²SCAN single point with band energies, 5 runs (8 atoms, 240 k-points): from 13 s (bands at 124 k-points) to 27 s (bands at 320 k-points) on 16 vCPUs, summing to 1.7 min.", "BoltzTraP2, band interpolation and Boltzmann transport, 3 runs (8 atoms, 6 bands): from 3 s (352 irreducible k-points) to 5 s (845 irreducible k-points) on 4 vCPUs (AMD EPYC), summing to 12 s.", "Together these used 27 vCPU-minutes."]}}